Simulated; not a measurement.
{"material": "amorphous SiO₂/largely crystalline HfO₂ with an oxide layer of 50% Al and 50% Ta", "family": "dipole layers between amorphous silica and largely crystalline hafnia", "design": {"dopant": "Ta", "codopant": "Al", "share": 50}, "added_cations_1e14_per_cm2": {"Al": 3.63, "Ta": 3.63}, "method": "Learned potentials made this structure. NEP89 quenched the two films, and PET-MAD relaxed them, and then, with every mass set to 25 u, melted the middle of the stack at 5000 K, held it at 3200 K for 4.5 ps, cooled it to 1400 K in 9 ps and then to 100 K, and relaxed it. r²SCAN at 500 eV (PAW, Γ point, dipole correction) then relaxed it for up to 12 steps, towards 0.12 eV/Å. Atoms tagged 0 stayed where the potentials put them, and those tagged 2 moved as one body. The undoped stacks' and crystalline oxides' values were calculated beforehand in the DFT code, with the same PAW files. A threshold shift is the vacuum step of a blank, which is the same stack with a layer of HfO₂, less this stack's.", "check_against_measurements": "This method missed its check: for six elements, differences between mean shifts were 0.32 V off, where 0.25 was allowed and predicting no change gives 0.44. That supports a large change's direction, and not its size. The other quantities are unchecked. Measured with Al alone, in other stacks: +40 mV for each 10¹⁴/cm² (Suarez-Segovia et al., IEEE Electron Device Letters), and +0.12 V for 0.56 nm of its oxide (Zheng et al., IEEE Transactions on Electron Devices, 2022).", "limits": "There is no silicon channel, gate metal or fixed charge, and the layer was put at the interface by hand. The potentials have no explicit long-range electrostatics. PET-MAD's energies favour large dipoles more than r²SCAN's do, so it probably exaggerates differences between layers. The slab's free faces can set its gap. The melt's height is fixed by an assumed volume for each oxide, which the added thickness mostly repeats.", "note": "This is one small glass. Its step scatters from glass to glass by 0.6 to 1.2 V, depending on the layer, so only the mean of many is a prediction. A state's shares are as the DFT code divides it among the atoms, and another division would give other shares.", "zero_of_the_shifts": "The blank only adds HfO₂ to HfO₂, which should shift nothing, yet its vacuum step lies 0.26 ± 0.05 V from that of the stack with no layer, for an unknown cause. So the zero of these shifts is unsure by about that much, and those from the blank were mostly more negative than the measured ones.", "threshold_shift_of_all_cells_V": {"mean": 0.101, "standard_error": 0.066, "cells": 125, "mean_from_the_stack_with_no_layer": 0.368}, "left_out_of_the_mean_because": "the gap was under 0.2 eV", "r2SCAN": {"vacuum_step_hafnia_less_silica_eV": -0.459, "slab_gap_eV": 0.026, "highest_filled_state_shares": {"O": 0.93, "Si": 0.01, "Hf": 0.05, "Ta": 0.0, "Al": 0.0}, "lowest_empty_state_shares": {"O": 0.54, "Si": 0.45, "Hf": 0.0, "Ta": 0.0, "Al": 0.0}, "threshold_shift_V": -0.289, "largest_force_left_eV_per_angstrom": 1.074, "dopants": {"Al": {"effective_coordination_number": 4.13, "oxygen_bond_angstrom": 1.785, "share_of_its_oxygens_on_Si": 0.5, "share_of_its_oxygens_on_Hf": 0.31}, "Ta": {"effective_coordination_number": 4.78, "oxygen_bond_angstrom": 1.919, "share_of_its_oxygens_on_Si": 0.37, "share_of_its_oxygens_on_Hf": 0.42}}, "Si_O_Si_bridges": 39, "oxygens_on_one_Si": 16, "O_O_bonds": 0}, "structure_from_the_learned_potentials": {"cell_angstrom": [10.5, 10.5, 29.0], "elements": "O Si Si O Si Si O O O O O O O O Si Si O Si O O Si O Si O O O O O O O O O Si Si Si Si O Si O O O O O O O O O Si Si Si O O Si O Si Si Si O O Si O Si O O O O O O O O Si O O O O Hf O Hf Hf O O Hf O O Hf O O O O O O O O O Hf O O O O Hf Hf O Hf Hf Hf O O Hf O Hf O O Hf Hf Hf O Hf O Hf Hf O Hf O O O O O O O O O O O O Hf O O Hf O O Hf Hf O O O O O Ta O O O Al O Ta O Al Al O O Al O Ta Ta O O O O O", "tags": "001111010100100111101010100001111000001110011111100001000101111000001001212112212111211222221112121212211222212222211212111111122121111222211212111111111111111111111111", "positions_angstrom": [[3.792, 8.636, 7.661], [7.759, 6.128, 5.928], [9.973, 1.12, 9.456], [5.296, 9.464, 17.599], [0.176, 8.665, 9.04], [6.786, 8.193, 13.307], [2.529, 9.743, 5.732], [2.419, 4.604, 11.553], [0.84, 8.974, 7.535], [9.718, 7.335, 8.996], [9.82, 1.981, 8.063], [0.315, 0.647, 6.044], [9.732, 10.032, 9.189], [5.934, 2.507, 5.638], [5.158, 8.145, 8.402], [4.133, 4.891, 14.985], [8.571, 4.868, 9.664], [3.108, 1.48, 8.972], [3.336, 3.59, 15.507], [5.305, 6.587, 8.02], [3.555, 1.153, 11.741], [7.894, 6.068, 7.539], [3.949, 8.925, 14.222], [7.062, 10.428, 5.592], [8.47, 2.858, 11.473], [6.581, 5.103, 5.48], [7.075, 1.338, 7.79], [5.059, 8.904, 5.354], [7.426, 7.683, 5.519], [5.015, 8.65, 9.915], [5.248, 8.0, 13.856], [6.456, 0.377, 10.09], [7.565, 3.934, 10.594], [0.003, 4.905, 6.067], [1.467, 10.311, 6.817], [2.9, 5.617, 5.861], [6.392, 8.9, 7.66], [5.436, 4.038, 5.945], [4.183, 2.637, 11.4], [3.191, 8.425, 15.636], [6.578, 2.99, 9.689], [0.161, 3.307, 5.914], [8.515, 2.015, 5.741], [6.794, 4.788, 11.681], [4.735, 0.055, 11.939], [2.87, 0.644, 10.338], [2.727, 3.024, 9.307], [9.378, 3.351, 12.731], [6.127, 1.57, 9.05], [7.073, 1.446, 6.171], [10.377, 5.223, 7.666], [4.625, 1.343, 8.369], [3.629, 8.592, 6.025], [0.419, 9.921, 12.604], [6.535, 8.962, 6.021], [9.963, 1.967, 6.444], [4.356, 5.309, 8.285], [4.639, 10.301, 14.693], [9.2, 5.596, 5.346], [3.392, 3.832, 10.588], [4.26, 4.999, 9.849], [5.724, 9.712, 10.948], [1.208, 8.568, 10.255], [1.372, 5.433, 5.393], [4.016, 4.548, 5.274], [2.956, 5.472, 7.486], [5.168, 4.098, 7.56], [2.117, 0.875, 7.89], [2.396, 1.332, 12.852], [3.246, 7.139, 5.453], [9.157, 5.873, 8.519], [10.081, 2.096, 13.558], [4.262, 7.468, 23.726], [5.564, 4.639, 14.295], [0.764, 10.283, 23.681], [5.848, 10.078, 19.501], [4.144, 8.894, 20.147], [0.764, 3.663, 22.191], [4.264, 8.914, 22.204], [0.92, 7.033, 12.607], [6.016, 5.078, 21.71], [2.386, 7.161, 19.754], [7.739, 4.099, 19.924], [7.505, 8.165, 16.077], [4.263, 3.662, 22.193], [2.634, 8.405, 18.145], [6.317, 6.774, 18.216], [6.016, 10.328, 21.72], [0.763, 5.028, 23.666], [7.761, 10.282, 23.681], [7.766, 5.029, 23.666], [2.514, 5.076, 21.71], [0.83, 0.974, 20.088], [0.908, 8.841, 20.12], [2.385, 10.321, 19.537], [7.761, 2.224, 23.722], [7.476, 6.777, 13.459], [7.761, 7.469, 23.725], [0.929, 6.106, 19.23], [6.013, 6.324, 23.296], [8.778, 7.309, 17.334], [4.262, 2.222, 23.724], [0.764, 8.916, 22.206], [0.55, 2.389, 18.592], [7.754, 2.776, 18.083], [2.514, 2.548, 21.909], [9.514, 7.802, 21.915], [7.763, 8.915, 22.205], [9.512, 10.328, 21.725], [5.896, 5.234, 19.459], [6.013, 7.801, 21.913], [2.513, 10.329, 21.722], [9.513, 6.323, 23.296], [9.512, 1.081, 23.305], [2.513, 6.324, 23.296], [9.147, 1.444, 18.813], [9.725, 5.165, 19.653], [0.763, 2.224, 23.721], [9.656, 10.126, 19.441], [6.013, 1.077, 23.303], [9.608, 3.9, 18.051], [1.401, 9.176, 16.436], [4.464, 3.833, 20.083], [0.698, 2.8, 16.459], [0.135, 7.733, 16.657], [5.984, 3.869, 17.97], [6.385, 1.397, 18.8], [9.512, 2.549, 21.911], [4.267, 10.28, 23.678], [8.9, 5.578, 16.353], [4.264, 5.028, 23.667], [4.13, 0.847, 19.709], [1.988, 0.666, 15.414], [8.975, 9.461, 17.654], [4.555, 7.447, 17.407], [9.514, 5.076, 21.709], [6.012, 2.549, 21.91], [7.762, 3.664, 22.192], [2.514, 7.802, 21.914], [1.051, 10.486, 17.928], [4.523, 2.465, 18.582], [2.513, 1.079, 23.304], [7.741, 9.451, 20.061], [0.763, 7.469, 23.725], [2.519, 2.428, 18.144], [6.701, 8.768, 11.776], [7.018, 0.54, 16.15], [8.305, 9.809, 15.694], [4.293, 1.512, 16.778], [3.079, 5.604, 13.941], [8.79, 6.821, 19.238], [2.594, 2.215, 16.262], [7.695, 9.416, 13.95], [0.83, 0.708, 13.828], [8.308, 2.77, 16.195], [5.284, 0.209, 16.225], [6.974, 5.11, 13.406], [10.226, 10.127, 15.219], [4.336, 5.963, 16.215], [1.439, 8.591, 12.006], [8.484, 4.101, 13.896], [1.429, 5.341, 13.043], [9.715, 4.003, 15.821], [4.023, 6.276, 19.074], [2.837, 8.941, 13.049], [0.624, 3.664, 20.118], [0.508, 4.786, 14.642], [0.02, 4.286, 12.158]]}, "structure_after_r2SCAN": {"cell_angstrom": [10.5, 10.5, 29.0], "elements": "O Si Si O Si Si O O O O O O O O Si Si O Si O O Si O Si O O O O O O O O O Si Si Si Si O Si O O O O O O O O O Si Si Si O O Si O Si Si Si O O Si O Si O O O O O O O O Si O O O O Hf O Hf Hf O O Hf O O Hf O O O O O O O O O Hf O O O O Hf Hf O Hf Hf Hf O O Hf O Hf O O Hf Hf Hf O Hf O Hf Hf O Hf O O O O O O O O O O O O Hf O O Hf O O Hf Hf O O O O O Ta O O O Al O Ta O Al Al O O Al O Ta Ta O O O O O", "tags": "001111010100100111101010100001111000001110011111100001000101111000001001212112212111211222221112121212211222212222211212111111122121111222211212111111111111111111111111", "positions_angstrom": [[3.792, 8.636, 7.661], [7.759, 6.128, 5.928], [8.993, 0.968, 9.068], [5.217, 9.37, 17.489], [0.15, 8.663, 9.018], [6.907, 8.143, 13.242], [2.529, 9.743, 5.732], [2.384, 4.455, 11.563], [0.84, 8.974, 7.535], [9.696, 7.345, 8.992], [9.82, 1.981, 8.063], [0.315, 0.647, 6.044], [9.565, 10.015, 9.143], [5.934, 2.507, 5.638], [5.158, 8.145, 8.402], [4.119, 4.854, 14.862], [8.598, 4.839, 9.623], [3.095, 1.46, 8.98], [3.346, 3.474, 15.225], [5.305, 6.587, 8.02], [3.622, 1.14, 11.72], [7.894, 6.068, 7.539], [4.044, 8.849, 14.1], [7.062, 10.428, 5.592], [8.579, 2.744, 11.244], [6.581, 5.103, 5.48], [7.075, 1.338, 7.79], [5.059, 8.904, 5.354], [7.426, 7.683, 5.519], [5.052, 8.675, 9.909], [5.359, 7.943, 13.748], [6.569, 0.369, 10.028], [7.611, 3.896, 10.515], [0.003, 4.905, 6.067], [1.467, 10.311, 6.817], [2.9, 5.617, 5.861], [6.392, 8.9, 7.66], [5.436, 4.038, 5.945], [4.264, 2.606, 11.298], [3.276, 8.358, 15.5], [6.588, 2.999, 9.608], [0.161, 3.307, 5.914], [8.515, 2.015, 5.741], [6.848, 4.683, 11.631], [4.861, 0.097, 11.889], [2.925, 0.604, 10.329], [2.713, 3.001, 9.288], [9.423, 3.329, 12.574], [6.073, 1.584, 9.064], [7.073, 1.446, 6.171], [10.377, 5.223, 7.666], [4.625, 1.343, 8.369], [3.629, 8.592, 6.025], [0.519, 9.896, 12.59], [6.535, 8.962, 6.021], [9.963, 1.967, 6.444], [4.356, 5.309, 8.285], [4.723, 10.234, 14.572], [9.2, 5.596, 5.346], [3.394, 3.798, 10.565], [4.24, 4.994, 9.849], [5.809, 9.695, 10.936], [1.175, 8.662, 10.22], [1.372, 5.433, 5.393], [4.016, 4.548, 5.274], [2.956, 5.472, 7.486], [5.168, 4.098, 7.56], [2.117, 0.875, 7.89], [2.467, 1.336, 12.804], [3.246, 7.139, 5.453], [9.157, 5.873, 8.519], [10.162, 2.104, 13.36], [4.183, 7.363, 23.612], [5.569, 4.65, 14.19], [0.686, 10.177, 23.567], [5.767, 9.994, 19.406], [4.077, 8.788, 20.016], [0.685, 3.557, 22.077], [4.186, 8.809, 22.09], [0.927, 7.023, 12.492], [5.938, 4.972, 21.595], [2.28, 6.992, 19.674], [7.701, 3.967, 19.771], [7.639, 8.063, 16.057], [4.185, 3.556, 22.079], [2.553, 8.263, 18.031], [6.168, 6.719, 18.223], [5.937, 10.222, 21.605], [0.684, 4.922, 23.552], [7.683, 10.176, 23.566], [7.687, 4.924, 23.552], [2.436, 4.971, 21.596], [0.763, 0.836, 19.909], [0.815, 8.727, 19.979], [2.368, 10.144, 19.448], [7.683, 2.119, 23.608], [7.576, 6.708, 13.34], [7.683, 7.363, 23.61], [0.83, 5.971, 19.07], [5.934, 6.219, 23.182], [9.064, 7.193, 17.118], [4.183, 2.117, 23.61], [0.685, 8.81, 22.092], [0.586, 2.252, 18.418], [7.7, 2.655, 17.969], [2.436, 2.442, 21.795], [9.435, 7.696, 21.8], [7.685, 8.81, 22.091], [9.434, 10.222, 21.61], [5.815, 5.125, 19.37], [5.934, 7.696, 21.799], [2.434, 10.223, 21.608], [9.434, 6.217, 23.182], [9.433, 0.975, 23.191], [2.435, 6.218, 23.182], [9.124, 1.315, 18.597], [9.642, 4.975, 19.531], [0.685, 2.119, 23.607], [9.556, 10.047, 19.405], [5.934, 0.971, 23.189], [9.623, 3.754, 17.85], [1.544, 9.158, 16.323], [4.393, 3.73, 19.98], [0.674, 2.588, 16.194], [0.304, 7.664, 16.301], [5.933, 3.777, 17.862], [6.334, 1.29, 18.697], [9.434, 2.444, 21.796], [4.189, 10.175, 23.564], [8.932, 5.456, 16.142], [4.186, 4.922, 23.552], [4.031, 0.768, 19.557], [2.126, 0.552, 15.246], [9.21, 9.329, 17.556], [4.482, 7.343, 17.36], [9.436, 4.971, 21.594], [5.933, 2.443, 21.796], [7.684, 3.558, 22.078], [2.436, 7.697, 21.8], [1.38, 10.6, 17.712], [4.459, 2.406, 18.485], [2.435, 0.973, 23.19], [7.661, 9.366, 19.92], [0.685, 7.363, 23.611], [2.52, 2.638, 17.918], [6.838, 8.77, 11.71], [7.038, 0.407, 16.156], [8.378, 9.749, 15.681], [4.284, 1.445, 16.651], [3.064, 5.611, 13.844], [8.783, 6.645, 18.982], [2.63, 2.146, 16.119], [7.792, 9.349, 13.92], [0.869, 0.71, 13.79], [8.217, 2.684, 16.045], [5.287, 0.12, 16.156], [7.017, 5.059, 13.339], [10.245, 10.231, 15.165], [4.283, 5.839, 16.151], [1.508, 8.579, 11.96], [8.457, 3.966, 13.732], [1.39, 5.328, 12.974], [9.68, 3.828, 15.691], [3.908, 6.136, 18.994], [2.984, 8.857, 12.879], [0.552, 3.513, 19.98], [0.498, 4.678, 14.508], [-0.083, 4.405, 11.975]]}, "run_times": ["melt and quench of 2 cells with the learned potential PET-MAD, 64 runs (168 atoms): 2,241 to 5,120 s each on 4 vCPUs (AMD EPYC, Intel Xeon).", "r²SCAN relaxation, 128 runs (168 atoms): 85 to 1,260 s each on 16 vCPUs (AMD EPYC, Intel Xeon).", "HSE06 single point, 3 runs (168 atoms): 426 to 1,190 s each on 16 vCPUs (AMD EPYC, Intel Xeon)."]}